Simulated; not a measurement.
{"formula": "CsLaCdBr6", "space_group": "P-31c", "property": "refractive index and optical absorption", "method": {"name": "r²SCAN+rVV10 by independent particles, moved to HSE06's gap, without excitons, local fields, phonons or spin–orbit coupling", "program": "dft", "known_error": "In our tests on 54 crystals with direct gaps over 1.2 eV, it missed the refractive index measured below the gap by 3% on average, while Abbe numbers were about a quarter too high, and absorption near the edge was often only half the measured."}, "notes": ["r²SCAN+rVV10 misplaces the f levels of La, so the transitions from or to them are unreliable.", "The onsets rest on HSE06's gap, which is too narrow in such halides, and leave out excitons, which lower a real edge and so take back part of that error. In our tests on five, that gap lay from 1.5 eV under the measured edge of absorption to 0.3 above it.", "The remaining notes are on the crystal's structure and ground state.", "The gap of a halide in r²SCAN+rVV10 is typically 25 to 35% too narrow, by our tests."], "caution": "Some of these results are doubtful; see the notes after them.", "values": {"refractive_index_at_long_wavelengths": 1.76, "electronic_permittivity": 3.09, "refractive_index_at_589_nm": 1.8, "refractive_index_at_589_nm_by_polarisation": {"across c": 1.8, "along c": 1.78}, "birefringence_at_long_wavelengths": 0.017, "birefringence_at_589_nm": 0.021, "abbe_number": 27, "onset_of_direct_absorption_at_1_per_μm_eV": 4.77, "onset_above_band_gap_eV": 0.11, "onset_of_direct_absorption_at_10_per_μm_eV": 5.06, "direct_absorption_at_589_nm_per_μm": 0, "efficiency_of_an_ideal_solar_cell_0.5_μm_thick_by_direct_absorption_percent": 0.0}, "structure": {"cell": {"a": 7.43, "c": 15.386}, "sites": [["Cs", "2b", 0, 0, 0], ["La", "2c", "1/3", "2/3", 0.25], ["Cd", "2d", "2/3", "1/3", 0.25], ["Br", "12i", 0.0164, 0.3865, 0.6414]], "relaxed_in": "r²SCAN+rVV10", "starting_structure": "a calculated one from the Alexandria database"}, "ground_state": {"method": "r²SCAN+rVV10", "program": "dft", "energy_above_hull_meV_per_atom": 84, "magnetic_order": "none"}, "notes_on_the_results": {"notes": ["Every transition is moved up by 0.68 eV, which makes the least direct gap 4.67 eV, as in HSE06. That is also its band gap.", "The transition across r²SCAN+rVV10's least direct gap, at Γ, is weak: its Kane energy 2|p|²/m is 0.25 eV, as a mean over polarisations (0.38 across c and 0.00 along c). That is summed over the 2 transitions within about 0.03 eV of the lowest. The first transition at that point whose mean Kane energy is 1 eV or more lies 0.34 eV higher.", "Some polarisation reaches 1 per μm at 4.75 eV, and at 5.02 eV all of them do, a spread of 0.27 eV. By axis, it is first reached at 4.75 eV across c and 5.02 eV along c. In between, the strongest absorption falls back to 2.0 per μm, at 4.88 eV.", "Up to 12 eV, the mean ε₂, smoothed by 0.1 eV, has peaks of 2.3 at 5.3 eV, 3.8 at 6.7 eV, 5.4 at 8.0 eV and 2.5 at 11.0 eV.", "Spin–orbit coupling, which is left out, narrows the least direct gap by 0.12 eV, and may move the onsets by as much."]}, "run_times": {"this_property": ["HSE06 single point with band energies (18 atoms, 12 k-points, bands at 2 k-points): 47 s on 16 vCPUs (Intel Xeon).", "r²SCAN+rVV10 single point with independent-particle optics (18 atoms, 32 k-points, 228 bands, k·p interpolation between the k-points): 2.8 min on 4 vCPUs (Intel Xeon).", "r²SCAN+rVV10 single point with independent-particle optics (18 atoms, 32 k-points, 1 k-point for the optics, 80 empty bands): 59 s on 4 vCPUs (Intel Xeon).", "Together these used 28 vCPU-minutes."]}}